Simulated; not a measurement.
{"formula": "AgAuS4", "space_group": "P2/c", "property": "band gap under pressure", "method": {"name": "r²SCAN, from cells of slightly less and more volume with the shape and atoms relaxed, at 0 K", "program": "dft", "known_error": "In our tests of r²SCAN on nine mostly stiff crystals without moments, the gap's dE/d ln V was on average 1.0 eV from the measured one and its dE/dP 7 meV per GPa, though a soft crystal's error per GPa can be many times that."}, "notes": ["The slopes leave out spin–orbit coupling, which can change them.", "The remaining notes are on the crystal's structure and ground state.", "r²SCAN puts Cu's and Ag's filled d levels too high, so such a compound's gap is typically 0.6 to 1.1 eV too narrow, and can close."], "caution": "Some of these results are doubtful; see the notes after them.", "structure": {"cell": {"a": 8.051, "b": 4.242, "c": 8.661, "beta": 121.95}, "sites": [["Ag", "2e", 0, 0.0151, 0.25], ["Au", "2b", 0.5, 0.5, 0], ["S", "4g", 0.2184, 0.4264, 0.2014], ["S", "4g", 0.2973, 0.1612, 0.0512]], "relaxed_in": "r²SCAN", "starting_structure": "a calculated one from the Open Quantum Materials Database"}, "values": {"gap_slope_with_pressure_meV_per_GPa": -47.0, "gap_slope_with_log_volume_eV": 1.79, "least_direct_gap_slope_with_log_volume_eV": null, "hydrostatic_bulk_modulus_GPa": 38.0}, "ground_state": {"method": "r²SCAN", "program": "dft", "energy_above_hull_meV_per_atom": 14, "band_gap_eV": 0.51, "band_gap_with_spin_orbit_eV": 0.53, "magnetic_order": "none"}, "notes_on_the_results": {"notes": ["With 2% less and more volume (steps of 0.02 in ln V), and the shape and atoms relaxed, the pressure changes by +0.81 and −0.71 GPa, which is a bulk modulus of 38.0 GPa. Each 1% of volume changes a by 0.09%, b by 0.81% and c by 0.05%, and the angles too.", "The r²SCAN gap changes by −36 meV when squeezed and by +36 meV when stretched, so dE/d ln V is 1.79 eV and dE/dP is −47.0 meV per GPa.", "The least direct gap changes by −15 meV when squeezed and by −4 meV when stretched. Those make no single slope. The squeezed side alone gives a dE/d ln V of 0.75 eV and the stretched side −0.21, and neither counts as a result."]}, "run_times": {"this_property": ["r²SCAN relaxation in a fixed cell, 7 runs (12 atoms, 144 k-points): from 10 s (2 steps) to 20 s (3 steps) on 16 vCPUs (AMD EPYC), summing to 1.8 min.", "r²SCAN single point with band energies, 3 runs (12 atoms, bands at 49 k-points): from 8 s (96 k-points) to 10 s (100 k-points) on 16 vCPUs (AMD EPYC), summing to 26 s.", "Together these used 36 vCPU-minutes."]}}